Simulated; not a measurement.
{"material": "amorphous Si₈₀B₂₀ oxynitride with 69% N", "nominal_atomic_percent": {"B": 8.29, "N": 40.4, "O": 18.15, "Si": 33.16}, "how_its_cells_were_made": "The learned potential PET-MAD-S 1.6 cooled 6 melts of about 99 atoms (starting temperature 3900 to 4300 K) at 110 to 120 K/ps, with its pressure corrected to DFT's, to 45% of their starting temperature, and then to 300 K in a few ps. VASP, in r²SCAN+rVV10 without spin, then relaxed each glass's atoms and volume at 0 K. Springs kept the hot anions from pairing. So fast a quench leaves more disorder than a real glass has, and the composition may really crystallise or unmix.", "cell": "Number 5 of 6. One cell's values scatter about the glass's.", "atoms_in_the_cell": {"B": 8, "N": 40, "O": 18, "Si": 33}, "structure": {"method": "A learned potential's quench, last relaxed in r²SCAN+rVV10 by our DFT code.", "cubic_cell_side_angstrom": 10.328, "positions_angstrom": {"B": [[1.58, 0.5, 5.38], [3.65, 0.59, 1.37], [7.57, 2.82, 6.59], [2.14, 9.47, 10.18], [2.76, 3.89, 3.65], [3.73, 9.45, 6.14], [6.68, 3.36, 8.76], [7.99, 4.97, 7.56]], "N": [[7.66, 8.76, 7.52], [1.29, 1.23, 4.16], [8.92, 2.23, 10.32], [7.75, 7.11, 5.65], [4.65, 1.61, 1.54], [5.89, 3.57, 2.46], [5.21, 0.91, 4.13], [6.11, 9.31, 1.55], [3.1, 10.31, 2.54], [1.66, 6.59, 8.02], [0.09, 2.73, 1.86], [8.86, 6.04, 7.99], [10.24, 8.35, 6.88], [9.65, 10.06, 1.31], [1.54, 8.72, 0.92], [7.61, 10.19, 10.0], [3.5, 2.67, 3.77], [8.61, 7.89, 1.81], [7.47, 2.4, 8.03], [4.66, 1.98, 6.98], [4.1, 7.92, 1.48], [8.63, 5.19, 0.8], [3.46, 10.2, 0.1], [9.52, 0.55, 8.15], [6.89, 4.74, 8.52], [5.25, 9.57, 6.24], [0.39, 4.36, 9.57], [3.07, 3.77, 8.89], [2.98, 0.09, 5.37], [7.13, 7.19, 9.68], [7.98, 4.24, 6.31], [3.51, 5.15, 3.43], [7.63, 0.37, 3.02], [5.55, 2.91, 9.58], [7.13, 1.79, 5.63], [6.24, 6.27, 2.27], [5.59, 6.85, 7.17], [5.89, 5.18, 4.82], [1.59, 9.46, 8.83], [10.09, 7.22, 10.03]], "O": [[4.64, 5.97, 9.51], [1.39, 3.91, 3.83], [1.05, 1.11, 10.25], [2.23, 5.94, 0.21], [1.63, 6.21, 5.29], [1.49, 1.98, 8.01], [8.88, 10.21, 5.31], [2.12, 7.74, 3.35], [4.09, 7.11, 4.95], [1.16, 4.21, 6.97], [5.81, 8.54, 3.81], [0.82, 0.24, 6.44], [5.38, 8.88, 9.2], [9.29, 2.4, 4.25], [3.61, 5.11, 6.55], [8.38, 5.45, 3.58], [2.96, 8.52, 6.81], [3.95, 4.21, 0.99]], "Si": [[9.64, 9.97, 6.7], [8.02, 6.21, 2.15], [5.56, 7.8, 2.34], [9.64, 3.74, 0.54], [10.14, 8.41, 0.99], [8.27, 1.15, 4.46], [5.56, 1.0, 5.94], [5.0, 2.27, 3.13], [3.0, 1.0, 3.93], [7.96, 9.71, 1.49], [5.32, 5.05, 3.19], [0.43, 2.59, 3.55], [8.63, 6.34, 9.74], [4.32, 2.71, 8.36], [8.81, 7.45, 6.98], [0.96, 6.08, 9.52], [4.76, 9.11, 0.33], [8.27, 1.24, 9.08], [7.59, 5.47, 5.04], [6.08, 10.06, 3.23], [1.53, 8.27, 7.59], [2.68, 8.66, 2.15], [2.02, 5.54, 6.71], [6.41, 8.21, 6.44], [5.14, 3.1, 0.89], [7.04, 8.85, 9.13], [2.78, 6.53, 4.18], [1.41, 3.52, 8.42], [10.1, 1.32, 0.91], [4.82, 5.98, 5.92], [6.0, 6.23, 8.73], [3.46, 5.02, 10.04], [0.84, 0.65, 8.66]]}}, "density": {"method": "The volume that VASP's r²SCAN+rVV10 gave after the learned potential's quench.", "known_error": "It was 4% from the measured density (root mean square) in 45 oxide glasses and dense films.", "g_per_cm3": 2.81}, "thermal_conductivity": {"method": "Calculated by the harmonic theory of Allen and Feldman, in r²SCAN+rVV10 without spin, by our plane-wave PAW DFT code. That relaxed the cell's atoms again at its volume, to 0.003 eV/Å, and found its force constants by perturbation theory, at 500 eV and Γ. They were interpolated to 4×4×4 wavevectors, with the long-ranged forces of the Born charges. A mode's diffusivity sums its couplings to the others by the heat flux, and we gave that sum's delta function a Gaussian's standard deviation of 1.9 meV, which is four spacings of the lower half of the modes. The modes have Bose–Einstein statistics, and the structure is frozen at every temperature. Anharmonicity, the long free paths of sound waves, any electrons' heat and a film's interfaces are left out.", "known_error": "It usually reads low, and it failed its check on films. For about 55 bulk oxide glasses at room temperature, it gave a median 0.8 of the measured value, and 0.65 to 1.1 for eight in ten. About a quarter of those were measured as diffusivities, which we multiplied by our own heat capacities. For 19 oxide and nitride films the median was 0.8 too, but that range was 0.5 to 1.6, and it predicted the changes between one laboratory's films no better than assuming none. In–Zn and In–Ga–Zn oxides read 0.45 to 0.75, and no oxide of Hf or Zr could be checked. Other temperatures are nearly unchecked, and the cold values can be much lower still, as Si₃N₄'s was at 100 K.", "cautions": ["Some of these results are doubtful; see the notes after them."], "at_300_k_w_per_m_k": 1.16, "along_x_y_and_z_at_300_k_w_per_m_k": [1.08, 1.24, 1.14], "by_temperature_w_per_m_k": {"100 K": 0.422, "150 K": 0.678, "200 K": 0.88, "250 K": 1.04, "300 K": 1.16, "400 K": 1.33, "500 K": 1.43, "600 K": 1.5}, "notes_on_the_results": {"cautions": ["In this cell, halving or doubling the Gaussian changes the value at 100 K by 11%."]}}, "dielectric_response": {"method": "Perturbation theory in r²SCAN+rVV10 by our DFT code, on a shifted 2×2×2 mesh, with the ions' part from the harmonic modes at Γ. One soft mode can dominate that part in a cell.", "known_error": "These weren't themselves checked against measurements. In 356 oxide cells both constants were a median 2% above those of a method in VASP, whose static constant erred by about 25% against measured oxides. That one was 1.6 to 1.8 times too high for five of nine films with much La or Zr, and only 0.4 to 0.6 of the four highest measured constants, those of Nb₂O₅, SrTa₂O₆, LaLuO₃ and a bismuth borate.", "electronic_dielectric_constant": 3.54, "static_dielectric_constant": 6.89, "mean_born_charges_e": {"B": 2.1, "N": -2.26, "O": -1.88, "Si": 3.26}}, "run_times": ["r²SCAN+rVV10 relaxation, perturbation theory with a field and Allen–Feldman sums in our DFT code (99 atoms): 339 s on 16 vCPUs (AMD EPYC)."]}